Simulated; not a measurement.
{"formula": "SrMg2Sn2", "space_group": "P2_1/m", "property": "electric field gradients and quadrupole couplings", "method": {"name": "r²SCAN", "program": "dft", "known_error": "In our tests on 74 crystals, 83 quadrupole couplings of various elements lay typically 10% from the measured ones, and within 25% four times in five, though small ones can be far off."}, "notes": ["The gradients are for atoms at rest. Vzz is the tensor's principal value of largest size. A coupling is the size of eQVzz/h, for the isotope's tabulated quadrupole moment Q (Stone, IAEA, INDC(NDS)-0833, 2021). A site's number counts its element's sites in the structure's order.", "Spin–orbit coupling is left out, which can move the gradients at and beside Sn. In our tests it moved some heavy elements' by next to nothing, and Bi's in Bi₂Se₃ by over half."], "caution": "Some of these results are doubtful; see the notes after them.", "structure": {"cell": {"a": 4.794, "b": 4.795, "c": 12.182, "beta": 91.4}, "sites": [["Sr", "2e", 0.2305, 0.25, 0.2513], ["Mg", "2e", 0.2853, 0.25, 0.8639], ["Mg", "2e", 0.7488, 0.25, 0.5], ["Sn", "2e", 0.2573, 0.25, 0.6379], ["Sn", "2e", 0.7869, 0.25, 1.0001]], "relaxed_in": "r²SCAN", "starting_structure": "a guess, made by putting other elements into another crystal's structure, and relaxing or resizing it with learned potentials"}, "values": {"sites": {"Sr": {"Vzz_1e21_V_per_m2": 2.61, "asymmetry": 0.06, "isotope": "87Sr", "quadrupole_coupling_size_MHz": 19.3, "highest_NQR_line_MHz": 3.21}, "Mg1": {"Vzz_1e21_V_per_m2": -1.1, "asymmetry": 0.28, "Vzz_axis": "towards a neighbouring Sn", "isotope": "25Mg", "quadrupole_coupling_size_MHz": 5.29, "highest_NQR_line_MHz": 1.56}, "Mg2": {"Vzz_1e21_V_per_m2": -0.2, "asymmetry": 0.04, "Vzz_axis": "along c", "isotope": "25Mg", "quadrupole_coupling_size_MHz": 0.983, "highest_NQR_line_MHz": 0.295}, "Sn1": {"Vzz_1e21_V_per_m2": 1.25, "asymmetry": 0.18}, "Sn2": {"Vzz_1e21_V_per_m2": -21.3, "asymmetry": 0.2}}}, "ground_state": {"method": "r²SCAN", "program": "dft", "energy_above_hull_meV_per_atom": 12, "magnetic_order": "none"}, "notes_on_the_results": {"notes": ["At Sr, Sn1 and Sn2, a coarser mesh of k-points may change the gradient by up to a quarter, or by 0.04 × 10²¹ V/m² where it is small.", "The remaining notes are on the crystal's structure and ground state.", "The crystal lies 12 meV per atom above another structure of this formula, one from OQMD in space group I4/mmm."]}, "run_times": {"this_property": ["r²SCAN single point with electric field gradients, 2 runs (10 atoms): 15 s (672 k-points) and 24 s (1,430 k-points) on 16 vCPUs (Intel Xeon)."]}}